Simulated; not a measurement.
{"material": "Fm-3m YSe(100) on P6₃/mmc Ti₂GaC(0001)", "family": "joints between two conductors", "design": {"substrate": "Ti2GaC", "film": "YSe", "fit": 1}, "method": "One abrupt interface between two stoichiometric slabs in vacuum, at 0 K, with the film strained to the substrate. Indices are on the axes of each space group's standard setting. Each crystal was relaxed beforehand in r²SCAN+rVV10 in VASP. The learned potential PET-MAD ranked its faces and endings, and with D3 chose the arrangement, and but for magnetic metals and some other magnets set the film's thinning and inner displacements and each slab's far face, which DFT holds as they are. r²SCAN+rVV10 in our DFT code (PAW, 480 eV, dipole correction) relaxed up to 6 Å on each side of the interface, and the same atoms of each slab alone, for up to three pairs of endings. The values are those of the pair with the highest work of separation less the cost of its two cuts, which is the potential's less what the bare slabs gain in DFT.", "check_against_measurements": {"summary": "The works were compared with published values for 30 pairs. The 6 pairs of solid elements, whose values rest on estimated surface energies, were 0.27 J/m² off (root mean square), but the 24 of a metal on a carbide, nitride or boride, mostly measured as liquid drops and then raised by 28% (the median by which the solid metals' calculated surface energies exceed their liquids' measured surface tensions), were 1.3 J/m² too high on average, and their differences hardly beat predicting none (1.15 against 1.26 J/m²). The work functions of 41 faces, nearly all of elements, were 0.31 eV off, and 0.11 eV too low on average. Works between other compounds, and the distance, are unchecked. About a fifth of the library was added after this comparison: most of its magnets, ordered alloys and semimetals, every crystal of over 24 atoms, and those with Pr, Nd or a noble gas.", "properties": {"work of separation": {"bar": "missed, with an error in a change of 1.18 J/m², against a bar of 0.45 and 1.44 for predicting no change", "least_change_taken_as_resolved": "1.45 J/m²"}, "contact potential": {"bar": "missed, with an error in a change of 0.41 eV, against a bar of 0.30 and 0.82 for predicting no change", "least_change_taken_as_resolved": "0.45 eV"}}}, "warnings": ["Nothing tests how far the two crystals would react in time, or whether this interface could be grown. Other faces, endings or oxygen contents can give very different values."], "substrate": {"formula": "Ti2GaC", "space_group": "P6_3/mmc", "lattice_lengths_A": [3.064, 3.064, 13.316], "face": "(0001)", "cells_in_the_ending": 1, "outer_planes_before_relaxing": "Ti, C at 1.1 Å, Ti at 2.3 Å", "on_the_relaxed_bare_face": "each element's outermost atom lies at a depth of 0.0 Å for Ti, 1.1 Å for C and 4.5 Å for Ga", "bare_work_function_eV": 4.84}, "film": {"formula": "YSe", "space_group": "Fm-3m", "lattice_lengths_A": [5.742, 5.742, 5.742], "face": "(100)", "cells_in_the_ending": 1, "outer_planes_before_relaxing": "YSe, YSe at 2.9 Å", "on_the_relaxed_bare_face": "each element's outermost atom lies at a depth of 0.0 Å for Se and 0.5 Å for Y", "note": "The lattice lengths are the unstrained crystal's, and the bare levels the strained film's.", "bare_work_function_eV": 2.75}, "fit": "6 cells of YSe(100) on 12 of Ti₂GaC(0001), with [01-3] along [11-20], in 97.6 Å² and 156 atoms; the film is strained by +2.8% and −4.0% in the plane and +0.3% along its normal", "values": {"work_of_separation_J_per_m2": 2.19, "shortest_distance_across_A": 2.61, "contact_potential_eV": -2.1}, "standard_errors": {}, "definitions": {"work_of_separation_J_per_m2": "The energy to part the interface into two relaxed slabs, with the film still strained.", "shortest_distance_across_A": "The shortest distance between an atom of the substrate and one of the film.", "contact_potential_eV": "The film's work function less the substrate's, on the bare faces that join."}, "search": ["the learned potential PET-MAD, with D3's dispersion, relaxed 32 placings of 2 pairs of endings, and has a work of separation of 2.40 J/m² for this one", "Ti₂GaC ends, before relaxing and in one cell of its face, in Ti, C at 1.1 Å, Ti at 2.3 Å", "YSe ends, before relaxing and in one cell of its face, in YSe, YSe at 2.9 Å"], "other_endings": ["in the same DFT with Ti₂GaC ending in Ga, Ti at 2.2 Å, which ranks 0.59 J/m² behind: contact potential −1.80 eV and work of separation 1.60 J/m², with a bare work function of 4.55 eV for Ti₂GaC and Y–Ga nearest across (its joined cell's furthest atom, of Ga, moved 1.36 Å; less sure, for a rearranged joined cell)"], "bonding": "shortest distance across 2.61 Å (Se–Ti, the film's atom first); contacts within 1.17 times their covalent radii and 0.7 Å of both atoms' shortest: Se–Ti 13.3 per nm² at 2.61–2.99 Å, Y–Ti 10.2 per nm² at 3.10–3.53 Å", "structure": {"cell_A": [[-9.193, 0.0, 0.0], [3.064, -10.615, 0.0], [0.0, 0.0, 38.4]], "symbols": "Ga Ti C Ti Ga Ti C Ti Ga Ti C Ti Ga Ti C Ti Ga Ti C Ti Ga Ti C Ti Ga Ti C Ti Ga Ti C Ti Ga Ti C Ti Ga Ti C Ti Ga Ti C Ti Ga Ti C Ti Ga Ti C Ti Ga Ti C Ti Ga Ti C Ti Ga Ti C Ti Ga Ti C Ti Ga Ti C Ti Ga Ti C Ti Ga Ti C Ti Ga Ti C Ti Ga Ti C Ti Ga Ti C Ti Ga Ti C Ti Y Se Y Se Y Se Y Se Y Se Y Se Y Se Y Se Y Se Y Se Y Se Y Se Y Se Y Se Y Se Y Se Y Se Y Se Y Se Y Se Y Se Y Se Y Se Y Se Y Se Y Se Y Se Y Se Y Se Y Se", "substrate_atoms": 96, "positions_from_the_learned_potential_A": [[-4.6, -6.19, 6.52], [-3.07, -7.08, 8.65], [-4.6, -7.96, 9.81], [-4.6, -6.19, 10.95], [-3.06, -7.08, 13.11], [-4.59, -6.19, 15.26], [-4.6, -7.96, 16.4], [-3.08, -7.11, 17.55], [-6.13, -3.54, 6.52], [-4.6, -4.42, 8.65], [-6.13, -5.31, 9.81], [-6.13, -3.54, 10.95], [-4.6, -4.42, 13.11], [-6.13, -3.53, 15.28], [-6.11, -5.3, 16.42], [-4.54, -4.4, 17.51], [-7.66, -0.89, 6.52], [-6.13, -1.77, 8.65], [-7.66, -2.65, 9.81], [-7.66, -0.88, 10.95], [-6.13, -1.77, 13.11], [-7.65, -0.89, 15.26], [-7.65, -2.65, 16.42], [-6.14, -1.76, 17.67], [-1.53, -6.19, 6.52], [-0.0, -7.08, 8.65], [-1.53, -7.96, 9.81], [-1.53, -6.19, 10.95], [-0.0, -7.08, 13.11], [-1.51, -6.21, 15.29], [-1.52, -7.97, 16.46], [0.0, -7.08, 17.64], [-3.06, -3.54, 6.52], [-1.53, -4.42, 8.65], [-3.07, -5.31, 9.81], [-3.07, -3.54, 10.95], [-1.53, -4.42, 13.11], [-3.06, -3.55, 15.25], [-3.04, -5.33, 16.42], [-1.52, -4.41, 17.55], [-4.6, -0.89, 6.52], [-3.07, -1.77, 8.65], [-4.6, -2.65, 9.81], [-4.6, -0.88, 10.95], [-3.06, -1.77, 13.11], [-4.62, -0.89, 15.28], [-4.61, -2.65, 16.42], [-3.05, -1.8, 17.48], [-3.06, -8.85, 6.52], [-1.53, -9.73, 8.65], [-6.13, -0.0, 9.81], [-3.07, -8.85, 10.95], [-1.53, -9.73, 13.11], [-3.06, -8.85, 15.27], [-6.14, -0.01, 16.42], [-1.55, -9.77, 17.56], [1.53, -6.19, 6.52], [-6.13, -7.08, 8.65], [1.53, -7.96, 9.81], [1.53, -6.19, 10.95], [-6.13, -7.08, 13.11], [1.54, -6.19, 15.3], [1.53, -7.95, 16.44], [-6.11, -7.06, 17.54], [0.0, -3.54, 6.52], [-7.66, -4.42, 8.65], [-0.0, -5.31, 9.81], [-0.0, -3.54, 10.95], [-7.66, -4.42, 13.11], [0.02, -3.55, 15.27], [0.02, -5.32, 16.45], [-7.65, -4.39, 17.57], [-1.53, -0.89, 6.52], [-0.0, -1.77, 8.65], [-1.53, -2.65, 9.81], [-1.53, -0.88, 10.95], [-0.0, -1.77, 13.11], [-1.55, -0.88, 15.23], [-1.52, -2.66, 16.37], [-0.01, -1.73, 17.48], [0.0, -8.85, 6.52], [1.53, -9.73, 8.65], [-3.07, -0.0, 9.81], [-0.0, -8.85, 10.95], [1.53, -9.73, 13.11], [0.0, -8.84, 15.3], [-3.07, -0.01, 16.4], [1.53, -9.75, 17.54], [-6.13, -8.85, 6.52], [-4.6, -9.73, 8.65], [-0.0, -0.0, 9.81], [-6.13, -8.85, 10.95], [-4.6, -9.73, 13.11], [-6.15, -8.82, 15.25], [3.04, -10.6, 16.35], [-4.64, -9.74, 17.48], [-5.38, -4.41, 31.45], [1.0, -5.29, 31.88], [1.0, -5.29, 28.89], [-5.38, -4.41, 28.73], [-5.38, -4.41, 25.94], [1.01, -5.29, 25.94], [0.95, -5.32, 22.89], [-5.39, -4.42, 23.15], [-5.66, -4.47, 20.36], [0.87, -5.45, 19.95], [-3.85, -9.71, 31.45], [2.54, -10.6, 31.88], [2.54, -10.6, 28.89], [-3.85, -9.71, 28.73], [-3.84, -9.71, 25.94], [2.54, -10.6, 25.94], [2.54, -10.61, 22.86], [-3.84, -9.71, 23.14], [-3.59, -9.65, 20.35], [-0.3, -0.05, 19.77], [1.77, -7.94, 31.45], [-1.04, -8.83, 31.88], [-1.04, -8.83, 28.89], [1.77, -7.94, 28.73], [1.77, -7.95, 25.94], [-1.03, -8.83, 25.94], [-1.0, -8.81, 22.89], [1.79, -7.95, 23.15], [1.89, -8.04, 20.37], [-0.91, -8.68, 19.95], [-1.81, -6.17, 31.45], [-4.62, -7.06, 31.88], [-4.62, -7.06, 28.89], [-1.8, -6.18, 28.73], [-1.8, -6.18, 25.94], [-4.61, -7.06, 25.94], [-4.62, -7.06, 22.86], [-1.83, -6.18, 23.15], [-1.93, -6.08, 20.37], [-4.61, -7.05, 19.88], [0.24, -2.64, 31.45], [-2.57, -3.52, 31.88], [-2.57, -3.52, 28.89], [0.24, -2.64, 28.73], [0.24, -2.64, 25.94], [-2.57, -3.52, 25.94], [-2.58, -3.52, 22.89], [0.24, -2.64, 23.14], [0.18, -2.78, 20.34], [-2.88, -3.48, 19.65], [-3.34, -0.87, 31.45], [-6.15, -1.75, 31.88], [-6.15, -1.75, 28.89], [-3.34, -0.87, 28.73], [-3.33, -0.87, 25.94], [-6.14, -1.75, 25.94], [-6.15, -1.76, 23.05], [-3.33, -0.87, 23.14], [-3.28, -0.73, 20.33], [-6.15, -1.75, 20.3]], "relaxed_positions_A": [[-4.6, -6.19, 6.52], [-3.07, -7.08, 8.65], [-4.6, -7.96, 9.81], [-4.6, -6.19, 10.95], [-3.06, -7.08, 13.11], [-4.6, -6.19, 15.28], [-4.61, -7.96, 16.42], [-3.06, -7.11, 17.56], [-6.13, -3.54, 6.52], [-4.6, -4.42, 8.65], [-6.13, -5.31, 9.81], [-6.13, -3.54, 10.95], [-4.6, -4.42, 13.11], [-6.13, -3.53, 15.3], [-6.13, -5.3, 16.44], [-4.56, -4.43, 17.53], [-7.66, -0.89, 6.52], [-6.13, -1.77, 8.65], [-7.66, -2.65, 9.81], [-7.66, -0.88, 10.95], [-6.13, -1.77, 13.11], [-7.66, -0.89, 15.28], [-7.66, -2.64, 16.44], [-6.13, -1.76, 17.69], [-1.53, -6.19, 6.52], [-0.0, -7.08, 8.65], [-1.53, -7.96, 9.81], [-1.53, -6.19, 10.95], [0.0, -7.08, 13.11], [-1.52, -6.21, 15.3], [-1.53, -7.98, 16.46], [-0.01, -7.07, 17.63], [-3.06, -3.54, 6.52], [-1.53, -4.42, 8.65], [-3.07, -5.31, 9.81], [-3.07, -3.54, 10.95], [-1.53, -4.42, 13.11], [-3.07, -3.55, 15.27], [-3.05, -5.33, 16.44], [-1.52, -4.42, 17.56], [-4.6, -0.89, 6.52], [-3.07, -1.77, 8.65], [-4.6, -2.65, 9.81], [-4.6, -0.88, 10.95], [-3.06, -1.77, 13.11], [-4.63, -0.89, 15.29], [-4.61, -2.66, 16.45], [-3.06, -1.79, 17.5], [-3.06, -8.85, 6.52], [-1.53, -9.73, 8.65], [-6.13, -0.0, 9.81], [-3.07, -8.85, 10.95], [-1.53, -9.73, 13.11], [-3.07, -8.85, 15.28], [-6.15, -0.01, 16.44], [-1.56, -9.77, 17.57], [1.53, -6.19, 6.52], [-6.13, -7.08, 8.65], [1.53, -7.96, 9.81], [1.53, -6.19, 10.95], [-6.13, -7.08, 13.11], [1.53, -6.19, 15.3], [1.51, -7.95, 16.44], [-6.13, -7.06, 17.55], [0.0, -3.54, 6.52], [-7.66, -4.42, 8.65], [-0.0, -5.31, 9.81], [-0.0, -3.54, 10.95], [-7.66, -4.42, 13.11], [0.01, -3.55, 15.27], [0.01, -5.31, 16.46], [-7.66, -4.38, 17.58], [-1.53, -0.89, 6.52], [-0.0, -1.77, 8.65], [-1.53, -2.65, 9.81], [-1.53, -0.88, 10.95], [0.0, -1.77, 13.11], [-1.56, -0.88, 15.25], [-1.53, -2.66, 16.4], [-0.02, -1.75, 17.49], [0.0, -8.85, 6.52], [1.53, -9.73, 8.65], [-3.07, -0.0, 9.81], [-0.0, -8.85, 10.95], [1.53, -9.73, 13.11], [-0.01, -8.84, 15.3], [-3.08, -0.0, 16.41], [1.52, -9.75, 17.55], [-6.13, -8.85, 6.52], [-4.6, -9.73, 8.65], [-0.0, -0.0, 9.81], [-6.13, -8.85, 10.95], [-4.6, -9.73, 13.11], [-6.15, -8.83, 15.27], [3.04, -10.61, 16.37], [-4.65, -9.73, 17.51], [-5.37, -4.4, 31.54], [1.01, -5.29, 31.96], [1.01, -5.29, 28.97], [-5.37, -4.4, 28.81], [-5.37, -4.4, 26.02], [1.02, -5.29, 26.02], [0.96, -5.33, 22.91], [-5.37, -4.41, 23.23], [-5.65, -4.42, 20.43], [0.92, -5.49, 19.91], [-3.84, -9.71, 31.54], [2.54, -10.59, 31.96], [2.54, -10.6, 28.97], [-3.84, -9.71, 28.81], [-3.83, -9.71, 26.02], [2.55, -10.6, 26.02], [2.53, -10.62, 22.86], [-3.85, -9.7, 23.22], [-3.54, -9.61, 20.41], [-0.26, -0.06, 19.75], [1.78, -7.94, 31.54], [-1.03, -8.82, 31.96], [-1.03, -8.83, 28.97], [1.78, -7.94, 28.81], [1.78, -7.94, 26.02], [-1.03, -8.83, 26.02], [-0.97, -8.79, 22.89], [1.83, -7.95, 23.23], [1.9, -8.06, 20.43], [-0.85, -8.67, 19.89], [-1.8, -6.17, 31.54], [-4.61, -7.06, 31.96], [-4.61, -7.06, 28.97], [-1.8, -6.17, 28.81], [-1.79, -6.17, 26.02], [-4.6, -7.06, 26.02], [-4.59, -7.05, 22.85], [-1.83, -6.17, 23.24], [-1.84, -6.09, 20.44], [-4.59, -7.0, 19.81], [0.24, -2.63, 31.54], [-2.56, -3.52, 31.96], [-2.56, -3.52, 28.97], [0.25, -2.63, 28.81], [0.25, -2.63, 26.02], [-2.56, -3.52, 26.02], [-2.55, -3.51, 22.89], [0.27, -2.64, 23.22], [0.18, -2.82, 20.4], [-2.86, -3.49, 19.67], [-3.33, -0.86, 31.54], [-6.14, -1.75, 31.96], [-6.14, -1.75, 28.97], [-3.33, -0.86, 28.81], [-3.32, -0.86, 26.02], [-6.13, -1.75, 26.02], [-6.13, -1.74, 23.04], [-3.34, -0.86, 23.22], [-3.29, -0.75, 20.41], [-6.17, -1.72, 20.3]], "largest_force_eV_per_A": 0.044}, "run_times": ["structure search with the learned potential PET-MAD and D3 (156 atoms): 162 s on 16 vCPUs (Intel Xeon).", "r²SCAN+rVV10 relaxation of a slab in our DFT code, 5 runs (60 to 156 atoms): 33 to 1,163 s each on 16 vCPUs (AMD EPYC, Intel Xeon).", "r²SCAN+rVV10 single point of a slab in our DFT code, 2 runs (156 atoms): 166 to 218 s each on 60 vCPUs (AMD EPYC).", "r²SCAN+rVV10 single point of a slab in our DFT code, 3 runs (60 to 96 atoms): 36 to 157 s each on 16 vCPUs (Intel Xeon)."]}